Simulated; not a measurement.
{"formula": "CeNiRu2B2", "space_group": "Cmmm", "property": "Bader charges", "method": {"name": "r²SCAN, with Bader's analysis of the density", "program": "our DFT code", "known_error": "In our tests on over 100 crystals, our DFT code's and VASP's mean charges of an element differed by 0.01 e in the median, and by about 0.3 e at most, in perchlorates, where our DFT code's match a calculation with all the electrons."}, "notes": ["A Bader charge is not an oxidation state: in a salt it's usually smaller, and in an alloy it also counts how the atoms share the space.", "Our own script averages the atoms' charges, and gives any maximum of the density on a bond between two like atoms of a non-metal or metalloid to those atoms.", "Electrons between the atoms, as in an electride, count as an atom's unless the density has a maximum there.", "The remaining notes are on the crystal's structure and ground state.", "r²SCAN leaves the 4f electron of trivalent Ce at the Fermi level, which can make an insulator a metal. A partly filled 4f shell has several states in r²SCAN, and a calculation can end in one that is up to 0.1 eV per atom above the lowest."], "caution": "The crystal's structure or ground state is in some doubt; see the notes after the results.", "values": {"mean_charges_e": {"Ce": 1.39, "Ni": -0.12, "Ru": -0.3, "B": -0.33}, "mean_basin_volumes_Å3": {"Ce": 17.2, "Ni": 11.2, "Ru": 15.0, "B": 8.2}}, "structure": {"cell": {"a": 5.568, "b": 8.891, "c": 3.022}, "sites": [["Ce", "2a", 0, 0, 0], ["Ni", "2c", 0.5, 0, 0.5], ["Ru", "4f", 0.25, 0.25, 0.5], ["B", "4i", 0, 0.3393, 0]], "relaxed_in": "r²SCAN", "starting_structure": "a calculated one, made by putting other elements into a structure from the Materials Project or the Crystallography Open Database and relaxing it with the learned potential PET-OMat"}, "ground_state": {"method": "r²SCAN", "program": "our DFT code", "energy_above_hull_meV_per_atom": 0, "magnetic_order": "ferromagnetic", "kind_of_order_is_decided_in_this_method": false}, "notes_on_the_results": {"notes": ["The remaining notes are on the crystal's structure and ground state.", "The magnetic order is undecided, since the lowest states are too close to rank with confidence. DFT often gives a metal weak moments that the real one lacks, so this one's may not be real."]}, "run_times": {"this_property": ["Our DFT code, r²SCAN single point with Bader charges (6 atoms, 1,152 k-points, spin-polarised): 4.4 min on 4 vCPUs (Intel Xeon)."]}}